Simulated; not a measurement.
{"formula": "SnMoO2", "space_group": "P2/c", "property": "band gap", "method": {"name": "HSE06, without phonons or spin–orbit coupling", "program": "our DFT code", "known_error": "In our tests HSE06 left no gap in two magnets that are measured to have one of about 1 eV or more."}, "notes": ["The calculation keeps the crystal's symmetry, so it could miss a gap that needs orbitals or charges to order, or atoms to pair.", "Spin–orbit coupling, which is left out, can open a gap in a partly filled 4d or 5d shell.", "An atomic sphere holds only a third to three quarters of a 4d or 5d ion's spin.", "The remaining notes are on the crystal's structure and ground state.", "r²SCAN+U+rVV10 can choose the wrong magnetic order, or give one to a crystal that really has none.", "In r²SCAN+U, our DFT code puts Mo₂O₃, of which our lists have no measured sample, 0.2 eV per Mo below a mixture of Mo and MoO₂, while VASP, whose U acts on differently defined d orbitals, puts it 0.1 above. So the energy of a reaction in which trivalent Mo changes its valence is unsure by a few tenths of an eV per Mo, which can bear on the energy above the hull."], "caution": "The crystal's structure or ground state is in some doubt; see the notes after the results.", "values": {"band_gap_eV": 0.0, "sizes_of_the_largest_moments_within_atomic_spheres_μB": {"Mo": 1.69}}, "structure": {"cell": {"a": 6.972, "b": 3.18, "c": 5.63, "beta": 106.07}, "sites": [["Sn", "2e", 0, 0.2299, 0.25], ["Mo", "2f", 0.5, 0.7373, 0.25], ["O", "4g", 0.3407, 0.2366, 0.3658]], "relaxed_in": "r²SCAN+U+rVV10 (U = 2.7 eV on Mo)", "starting_structure": "a calculated one from the Alexandria database"}, "ground_state": {"method": "r²SCAN+U+rVV10", "program": "our DFT code", "energy_above_hull_meV_per_atom": 67, "band_gap_eV": 0.0, "band_gap_with_spin_orbit_eV": 0.0, "magnetic_order": "antiferromagnetic"}, "notes_on_the_results": {"notes": ["The remaining notes are on the crystal's structure and ground state.", "The crystal's relaxation began in space group P3m1 with 4 atoms in the primitive cell, and didn't keep that symmetry.", "The crystal comes out as a metal with its U, which suits insulators: a U favours moments, and an order of charges or orbitals that would open a gap can be missed.", "A U works against bonds between atoms of Mo or W, and favours moments in their place: in our tests with r²SCAN, it removed the pairs of MoO₂'s measured structure, and took the real La₂Mo₂O₇ from 9 to 67 meV per atom above the hull. Here such atoms have moments and lie near enough to bond, so those moments, the structure and any gap may be false, and the crystal may seem more stable than it is."]}, "run_times": {"this_property": ["Our DFT code, HSE06 single point with band energies, 2 runs (16 atoms, 75 k-points, bands at 9 k-points, spin-polarised): 12 to 14 min each on 16 vCPUs (AMD EPYC).", "Our DFT code, PBEsol+U single point, 2 runs (16 atoms, 12 k-points, spin-polarised): 6 to 7 s each on 4 vCPUs (AMD EPYC).", "Our DFT code, PBEsol+U search for the lowest filling of the orbitals (16 atoms, 12 k-points, spin-polarised, light settings): 5 s on 4 vCPUs (AMD EPYC).", "Together these used 7.1 vCPU-hours."]}}